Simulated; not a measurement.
{"formula": "K3UNb2O9", "space_group": "P-3m1", "property": "effective masses", "method": {"name": "r²SCAN+U without spin–orbit coupling or phonons, as the bare bands' conductivity masses, averaged over each edge's carriers at 300 K", "program": "The DFT code and BoltzTraP2 26.3.1"}, "notes": ["A carrier's mass is the harmonic mean over directions.", "The distance to the next band is the least at one k-point, among the states within 0.1 eV of the edge.", "A density-of-states mass is that of one band with both spins which would hold as many carriers.", "The moments are held in their order, which a real crystal may have lost at 300 K. Another order, even of nearly the same energy, can halve or double a heavy mass.", "Values are capped at 50 mₑ. A heavier mass is only rough, and the interpolation's noise can make it far too light.", "These masses can depend strongly on the U, and with the same U two codes differed by a quarter in one of our tests. Real carriers in such a crystal may hop as small polarons, which are left out.", "In reality an actinide's 5f bands are much changed by spin–orbit coupling and by correlation, which are left out, so the figures for any edge that is made of them are only a rough guide.", "The remaining notes are on the crystal's structure and ground state.", "The ground state's moments on uranium are the spins alone, without the orbital moments that spin–orbit coupling brings. The real moments on uranium, and their order, may be quite different, or they may vanish.", "In our tests on UO₂, CeO₂ and CeF₃, the gap in r²SCAN+U was about 1 to 3 eV too narrow (against the measured gaps in Chen and Kaltsoyannis, J. Phys. Chem. C 126, 11426, 2022; Lukens et al., Chemical Science, 2023; and Itoh et al., Journal of Luminescence, 2009).", "With spin–orbit coupling a gap in r²SCAN+U is usually too narrow, so it needn't be nearer the real one than the gap without.", "r²SCAN+U can choose the wrong magnetic order, or give one to a crystal that really has none."], "caution": "Some of these results are doubtful; see the notes after them.", "values": {"electron_mass_mₑ": 1.2, "electron_masses_by_direction_mₑ": {"in the ab plane": 1.0, "along c": 1.8}, "electron_density_of_states_mass_mₑ": 2.1, "effective_density_of_conduction_states_at_300_K_per_cm3": 7.9e+19, "conduction_bottom_at": "Γ", "distance_to_the_next_conduction_band_of_its_spin_eV": 0.0, "distance_to_the_conduction_bottom_of_the_other_spin_eV": 0.04, "hole_mass_mₑ": "over 50", "hole_masses_by_direction_mₑ": {"in the ab plane": "over 50", "along c": "over 50"}, "hole_density_of_states_mass_mₑ": 27, "effective_density_of_valence_states_at_300_K_per_cm3": 3.5e+21, "valence_top_at": "K", "distance_to_the_next_valence_band_of_its_spin_eV": 0.86, "distance_to_the_valence_top_of_the_other_spin_eV": 0.91}, "structure": {"cell": {"a": 5.793, "c": 7.115}, "sites": [["K", "1a", 0, 0, 0], ["K", "2d", "1/3", "2/3", 0.3308], ["U", "1b", 0, 0, 0.5], ["Nb", "2d", "1/3", "2/3", 0.8428], ["O", "3e", 0.5, 0, 0], ["O", "6i", 0.1735, 0.8265, 0.6775]], "relaxed_in": "r²SCAN+U (U = 1 eV on uranium)", "starting_structure": "a calculated one from the Alexandria database"}, "ground_state": {"method": "r²SCAN+U", "program": "dft", "energy_above_hull_meV_per_atom": 19, "magnetic_order": "ferromagnetic", "kind_of_order_is_decided_in_this_method": false}, "notes_on_the_results": {"notes": ["The valence band comes within 0.02 eV of its top at Γ too.", "Holes, whose edge lies at K: 1400 mₑ in the ab plane and 280 along c, with a harmonic mean of 610. Their band comes within 0.02 eV of that edge at Γ, where the gap counts as direct. Their density-of-states mass, that of one band with both spins which would hold as many carriers as all their valleys do, is 26.9 mₑ. At the edge's own wavevector, the next band of its spin lies 1.04 eV lower. Among the states within 0.1 eV of the edge, that vertical distance falls to about 0.86 eV. The other spin's edge lies about 0.91 eV lower.", "The remaining notes are on the crystal's structure and ground state.", "The magnetic order is undecided, since the lowest states are too close to rank with confidence."], "on_the_method": {"known_error": "We have no test on magnets or on bands as narrow as its holes', whose masses depend strongly on the functional and the U, and whose real carriers often hop as small polarons."}}, "run_times": {"this_property": ["r²SCAN+U single point with band energies, 6 runs (15 atoms, 288 k-points, spin-polarised): from 14 s (bands at 38 k-points) to 29 s (bands at 320 k-points) on 16 vCPUs (AMD EPYC), summing to 2.1 min.", "BoltzTraP2, band interpolation and Boltzmann transport (15 atoms, 7 bands, 625 irreducible k-points): 19 s on 4 vCPUs (Intel Xeon).", "Together these used 35 vCPU-minutes."]}}